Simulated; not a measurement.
{"formula": "TiC", "space_group": "Fm-3m", "property": "the elastic constants, and the bulk, shear and Young's moduli, in a hybrid", "method": {"name": "small strains in a hybrid, starting from the crystal as relaxed in PBE0", "program": "dft", "run_in": "PBE0", "as_run": ["The DFT code strained the relaxed crystal in PBE0. Its stresses are corrected for a coarse k-mesh by runs of r²SCAN. r²SCAN has next to no gap there, so that correction is rough. With unscreened exchange a metal's shear constants may be further off."], "in_general": "The crystal is strained slightly along each independent direction, in the hybrid that relaxed it and its own magnetic order. Each cell's atoms are relaxed on a coarse k-mesh, and r²SCAN's change of stress on a fine one corrects for that, except in a magnetic or correlated insulator, or where a strain nearly closes r²SCAN's gap. The moduli are Hill's means at 0 K. The DFT code relaxes the crystal and each strained cell's atoms, and gives the stresses. Our own scripts combine them and fit the constants.", "caveats": ["Those differ slightly, which adds to the error of any difference between the runs, and can by itself fail a check."]}, "caution": "Some of these results are doubtful; see the notes after them.", "structure": {"cell": {"a": 4.304}, "sites": [["Ti", "4a", 0, 0, 0], ["C", "4b", 0.5, 0.5, 0.5]], "relaxed_in": "PBE0", "starting_structure": "a measured one from the Crystallography Open Database"}, "values": {"bulk_modulus_in_GPa": 279, "shear_modulus_in_GPa": 211, "Young's_modulus_in_GPa": 505}, "notes_on_the_results": {"notes": ["The DFT code strained the relaxed crystal in PBE0. Its stresses are corrected for a coarse k-mesh by runs of r²SCAN. r²SCAN has next to no gap there, so that correction is rough. With unscreened exchange a metal's shear constants may be further off.", "Elastic constants in GPa (atoms relaxed under strains of about 2%): C₁₁ = 561, C₁₂ = 137, C₄₄ = 210.", "A polycrystal, by Hill's mean: bulk modulus 279 GPa, shear modulus 211 GPa, Young's modulus 505 GPa, Poisson's ratio 0.20.", "With 3,375 k-points on the coarse mesh in place of 2,197, the bulk and shear moduli are 279 and 208 GPa, and single strains' stiffnesses move by up to 2%.", "Held at the hybrid's lattice and not its own, and with its atoms relaxed, r²SCAN gives a bulk modulus of 282 GPa and a shear modulus of 201 GPa."], "on_the_method": {"caveats": ["With 3,375 k-points on the coarse mesh in place of 2,197, the bulk and shear moduli are 279 and 208 GPa, and single strains' stiffnesses move by up to 2%."]}}, "run_times": {"this_calculation": ["r²SCAN relaxation in a fixed cell for the elastic constants (2 atoms, 27×27×27 k-mesh, 1 step): 5 s on 4 vCPUs (AMD EPYC).", "r²SCAN relaxation in a fixed cell for the elastic constants, 2 runs (2 atoms, 27×27×27 k-mesh, 1 step): 7 to 18 s each on 16 vCPUs.", "PBE0 relaxation in a fixed cell for the elastic constants, 2 runs (2 atoms, 13×13×13 k-mesh, 1 step): 52 s to 3.5 min each on 16 vCPUs.", "r²SCAN single point for the elastic constants, 4 runs (2 atoms): from 6 s (13×13×13 k-mesh) to 8 s (15×15×15 k-mesh) on 4 vCPUs (AMD EPYC), summing to 28 s.", "r²SCAN single point for the elastic constants, 2 runs (2 atoms, 27×27×27 k-mesh): 12 s each on 4 vCPUs (AMD EPYC).", "PBE0 single point for the elastic constants, 2 runs (2 atoms, 15×15×15 k-mesh): 1.8 to 2.5 min each on 16 vCPUs (AMD EPYC).", "Together these used 2.5 vCPU-hours."]}}